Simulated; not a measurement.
{"material": "amorphous SiO₂/largely crystalline HfO₂ with an oxide layer of 75% Be and 25% Ti", "family": "dipole layers between amorphous silica and largely crystalline hafnia", "design": {"dopant": "Ti", "codopant": "Be", "share": 75}, "added_cations_1e14_per_cm2": {"Be": 5.44, "Ti": 1.81}, "method": "Learned potentials made this structure. NEP89 quenched the two films, and PET-MAD relaxed them, and then, with every mass set to 25 u, melted the middle of the stack at 5000 K, held it at 3200 K for 4.5 ps, cooled it to 1400 K in 9 ps and then to 100 K, and relaxed it. r²SCAN at 500 eV (PAW, Γ point, dipole correction) then relaxed it for up to 12 steps, towards 0.12 eV/Å. Atoms tagged 0 stayed where the potentials put them, and those tagged 2 moved as one body. The undoped stacks' and crystalline oxides' values were calculated beforehand in the DFT code, with the same PAW files. A threshold shift is the vacuum step of a blank, which is the same stack with a layer of HfO₂, less this stack's.", "check_against_measurements": "This method missed its check: for six elements, differences between mean shifts were 0.32 V off, where 0.25 was allowed and predicting no change gives 0.44. That supports a large change's direction, and not its size. The other quantities are unchecked. No measured shift was compared for Be. Measured with Ti alone, in other stacks: about +0.25 V for 1 nm of its oxide (Maeng et al., Applied Physics Letters 96, 082905, 2010).", "limits": "There is no silicon channel, gate metal or fixed charge, and the layer was put at the interface by hand. The potentials have no explicit long-range electrostatics. PET-MAD's energies favour large dipoles more than r²SCAN's do, so it probably exaggerates differences between layers. The slab's free faces can set its gap. The melt's height is fixed by an assumed volume for each oxide, which the added thickness mostly repeats.", "note": "This is one small glass. Its step scatters from glass to glass by 0.6 to 1.2 V, depending on the layer, so only the mean of many is a prediction. A state's shares are as the DFT code divides it among the atoms, and another division would give other shares.", "zero_of_the_shifts": "The blank only adds HfO₂ to HfO₂, which should shift nothing, yet its vacuum step lies 0.26 ± 0.05 V from that of the stack with no layer, for an unknown cause. So the zero of these shifts is unsure by about that much, and those from the blank were mostly more negative than the measured ones.", "threshold_shift_of_all_cells_V": {"mean": 0.125, "standard_error": 0.074, "cells": 128, "mean_from_the_stack_with_no_layer": 0.389}, "r2SCAN": {"vacuum_step_hafnia_less_silica_eV": -1.498, "slab_gap_eV": 2.958, "highest_filled_state_shares": {"O": 0.95, "Si": 0.02, "Hf": 0.01, "Ti": 0.0, "Be": 0.02}, "lowest_empty_state_shares": {"O": 0.19, "Si": 0.01, "Hf": 0.01, "Ti": 0.78, "Be": 0.0}, "threshold_shift_V": 0.5, "largest_force_left_eV_per_angstrom": 0.113, "dopants": {"Be": {"effective_coordination_number": 2.91, "oxygen_bond_angstrom": 1.556, "share_of_its_oxygens_on_Si": 0.69, "share_of_its_oxygens_on_Hf": 0.62}, "Ti": {"effective_coordination_number": 3.71, "oxygen_bond_angstrom": 1.862, "share_of_its_oxygens_on_Si": 0.38, "share_of_its_oxygens_on_Hf": 0.75}}, "Si_O_Si_bridges": 41, "oxygens_on_one_Si": 14, "O_O_bonds": 0}, "structure_from_the_learned_potentials": {"cell_angstrom": [10.5, 10.5, 28.0], "elements": "O O Si Si Si Si O Si O O O Si O O O O O O O O Si Si Si Si O O O O O O O Si O O O O O O Si O Si O O O Si Si Si Si O O Si Si Si O O O Si O O O O O O Si Si Si O O O O O O Hf O O O Hf O Hf O O Hf Hf O Hf O O O O Hf O Hf Hf O O O O O O O O O O O O O O O O Hf O O Hf Hf O Hf O O O O Hf Hf Hf O Hf Hf Hf Hf O O O O O O Hf O O O O Hf Hf O O Hf O O Ti Be O Be Be Be Ti O O O Be O O Be O O", "tags": "010000111110011101010010010000100010011011011011111011111011000100110000112111222221222122211122112221212111111212222112121212211211222112112121111111111111111111", "positions_angstrom": [[1.488, 1.186, 6.994], [3.541, 1.172, 10.363], [5.208, 3.607, 6.338], [2.001, 6.512, 8.559], [0.108, 1.765, 7.688], [2.524, 10.424, 6.768], [0.514, 4.037, 11.066], [7.367, 2.361, 10.778], [3.301, 2.407, 12.942], [2.982, 0.004, 12.871], [7.56, 3.644, 14.279], [10.142, 4.735, 7.988], [2.964, 9.984, 8.287], [9.483, 9.446, 10.478], [4.678, 9.423, 10.051], [6.542, 2.312, 12.139], [0.076, 7.246, 5.194], [8.945, 8.35, 12.727], [6.92, 10.474, 6.206], [5.465, 9.532, 12.61], [5.449, 0.636, 6.54], [6.545, 5.991, 6.479], [2.422, 6.154, 13.632], [3.738, 6.014, 6.203], [5.057, 3.62, 7.954], [6.72, 3.598, 9.848], [7.717, 6.801, 5.724], [5.443, 2.107, 5.861], [2.614, 6.814, 5.37], [1.752, 9.341, 5.836], [2.544, 6.985, 9.995], [5.653, 4.68, 9.017], [9.348, 0.839, 7.179], [1.266, 7.563, 7.562], [7.04, 8.683, 10.7], [9.539, 5.99, 7.168], [3.376, 6.123, 7.788], [4.85, 7.279, 11.415], [9.808, 5.158, 10.905], [9.103, 8.836, 6.309], [5.516, 8.745, 11.237], [0.277, 1.868, 9.278], [10.342, 3.314, 7.208], [9.003, 2.438, 11.108], [8.925, 4.441, 13.817], [9.23, 7.217, 6.123], [2.774, 1.312, 11.826], [8.494, 8.961, 14.143], [4.536, 5.15, 10.072], [9.248, 4.753, 9.398], [0.092, 2.47, 10.782], [4.172, 0.146, 9.165], [3.712, 6.271, 10.905], [8.881, 4.915, 12.241], [10.151, 6.778, 10.932], [0.936, 8.838, 12.149], [10.029, 8.316, 11.52], [7.96, 9.428, 8.403], [1.172, 1.574, 11.627], [7.386, 0.822, 10.13], [6.523, 4.466, 5.912], [3.907, 4.44, 5.775], [3.986, 0.092, 6.02], [7.956, 9.8, 9.968], [1.427, 7.761, 5.946], [8.323, 10.082, 6.977], [3.307, 7.558, 13.762], [2.865, 5.642, 12.143], [5.176, 6.732, 6.012], [1.083, 5.178, 8.599], [6.45, 5.825, 8.13], [5.37, 0.556, 8.16], [7.628, 1.274, 18.565], [3.639, 0.712, 16.839], [7.524, 4.222, 20.984], [3.456, 8.286, 18.102], [2.291, 9.606, 17.272], [3.453, 5.156, 17.083], [7.525, 8.003, 22.362], [0.53, 6.756, 20.781], [4.025, 4.227, 20.993], [5.775, 5.338, 21.267], [4.023, 8.006, 22.368], [5.868, 7.2, 17.367], [5.775, 0.094, 21.275], [0.525, 4.226, 20.993], [9.274, 1.457, 22.755], [0.978, 6.866, 13.971], [2.274, 1.462, 22.762], [4.024, 2.758, 22.386], [5.775, 1.459, 22.753], [0.452, 6.632, 18.685], [7.541, 6.668, 18.636], [2.263, 0.33, 19.072], [2.275, 9.154, 22.799], [2.275, 3.906, 22.806], [5.1, 2.99, 17.715], [0.456, 0.109, 17.176], [9.271, 3.902, 22.804], [0.528, 9.48, 20.983], [4.017, 1.508, 20.8], [5.824, 5.608, 19.242], [2.273, 6.711, 22.746], [0.808, 8.113, 17.423], [7.523, 1.504, 20.798], [7.68, 10.334, 17.071], [2.246, 2.864, 18.261], [0.128, 2.69, 16.722], [0.544, 5.153, 17.172], [3.87, 0.904, 14.793], [5.501, 10.237, 15.135], [4.013, 6.756, 20.782], [9.42, 9.157, 17.45], [0.527, 8.004, 22.367], [5.777, 9.15, 22.794], [2.275, 0.1, 21.28], [7.525, 9.477, 20.976], [9.288, 0.181, 19.086], [7.013, 8.173, 14.39], [4.023, 9.481, 20.983], [0.534, 1.568, 18.55], [0.525, 2.757, 22.387], [4.03, 1.635, 18.612], [9.276, 6.707, 22.735], [9.229, 3.976, 17.477], [9.275, 5.338, 21.267], [2.274, 5.344, 21.271], [4.122, 6.495, 18.508], [2.162, 2.565, 15.244], [5.778, 3.904, 22.805], [9.322, 2.701, 18.964], [9.271, 7.977, 19.079], [5.773, 6.71, 22.733], [0.526, 1.509, 20.8], [7.525, 2.755, 22.383], [2.236, 5.834, 19.207], [5.767, 0.612, 19.11], [9.274, 9.147, 22.792], [9.232, 5.412, 19.051], [6.138, 3.616, 16.15], [9.276, 0.094, 21.276], [8.327, 7.494, 16.934], [7.523, 6.75, 20.779], [6.89, 6.634, 15.714], [7.724, 2.552, 16.984], [10.211, 3.548, 14.238], [2.118, 8.902, 13.555], [0.52, 2.722, 15.221], [2.565, 4.828, 14.532], [2.682, 3.388, 13.992], [6.505, 2.705, 13.556], [5.934, 9.304, 13.978], [2.102, 4.097, 16.814], [5.387, 2.345, 14.73], [8.016, 10.454, 14.442], [8.924, 5.877, 14.692], [10.088, 6.979, 14.656], [7.525, 5.079, 17.071], [5.591, 5.281, 15.245], [7.016, 0.002, 15.654], [9.698, 8.481, 15.137], [2.36, 9.739, 15.196]]}, "structure_after_r2SCAN": {"cell_angstrom": [10.5, 10.5, 28.0], "elements": "O O Si Si Si Si O Si O O O Si O O O O O O O O Si Si Si Si O O O O O O O Si O O O O O O Si O Si O O O Si Si Si Si O O Si Si Si O O O Si O O O O O O Si Si Si O O O O O O Hf O O O Hf O Hf O O Hf Hf O Hf O O O O Hf O Hf Hf O O O O O O O O O O O O O O O O Hf O O Hf Hf O Hf O O O O Hf Hf Hf O Hf Hf Hf Hf O O O O O O Hf O O O O Hf Hf O O Hf O O Ti Be O Be Be Be Ti O O O Be O O Be O O", "tags": "010000111110011101010010010000100010011011011011111011111011000100110000112111222221222122211122112221212111111212222112121212211211222112112121111111111111111111", "positions_angstrom": [[1.488, 1.186, 6.994], [3.55, 1.222, 10.282], [5.208, 3.607, 6.338], [2.001, 6.512, 8.559], [0.108, 1.765, 7.688], [2.524, 10.424, 6.768], [0.543, 4.088, 11.01], [7.399, 2.397, 10.743], [3.377, 2.572, 12.733], [3.029, 0.146, 12.775], [7.616, 3.734, 14.132], [10.142, 4.735, 7.988], [2.964, 9.984, 8.287], [9.566, 9.505, 10.388], [4.691, 9.418, 10.026], [6.54, 2.305, 12.077], [0.076, 7.246, 5.194], [9.128, 8.34, 12.605], [6.92, 10.474, 6.206], [5.373, 9.532, 12.562], [5.449, 0.636, 6.54], [6.545, 5.991, 6.479], [2.478, 6.201, 13.562], [3.738, 6.014, 6.203], [5.057, 3.62, 7.954], [6.748, 3.63, 9.827], [7.717, 6.801, 5.724], [5.443, 2.107, 5.861], [2.614, 6.814, 5.37], [1.752, 9.341, 5.836], [2.573, 7.01, 9.976], [5.653, 4.68, 9.017], [9.348, 0.839, 7.179], [1.266, 7.563, 7.562], [7.099, 8.784, 10.75], [9.539, 5.99, 7.168], [3.376, 6.123, 7.788], [4.937, 7.258, 11.33], [9.854, 5.219, 10.819], [9.103, 8.836, 6.309], [5.545, 8.753, 11.196], [0.25, 1.88, 9.278], [10.342, 3.314, 7.208], [9.02, 2.504, 11.138], [8.984, 4.522, 13.685], [9.23, 7.217, 6.123], [2.795, 1.425, 11.728], [8.616, 9.047, 13.951], [4.521, 5.118, 10.057], [9.235, 4.756, 9.366], [0.095, 2.523, 10.766], [4.172, 0.146, 9.165], [3.75, 6.286, 10.858], [8.906, 5.036, 12.13], [10.25, 6.823, 10.761], [1.107, 8.851, 11.946], [10.17, 8.354, 11.368], [7.96, 9.428, 8.403], [1.182, 1.639, 11.605], [7.478, 0.879, 10.064], [6.523, 4.466, 5.912], [3.907, 4.44, 5.775], [3.986, 0.092, 6.02], [8.017, 9.85, 9.946], [1.427, 7.761, 5.946], [8.323, 10.082, 6.977], [3.402, 7.569, 13.696], [2.908, 5.659, 12.091], [5.176, 6.732, 6.012], [1.083, 5.178, 8.599], [6.45, 5.825, 8.13], [5.37, 0.556, 8.16], [7.709, 1.292, 18.304], [3.724, 0.725, 16.621], [7.621, 4.201, 20.713], [3.525, 8.256, 17.85], [2.379, 9.605, 17.059], [3.63, 5.091, 16.856], [7.621, 7.982, 22.092], [0.626, 6.735, 20.51], [4.121, 4.206, 20.722], [5.872, 5.317, 20.996], [4.119, 7.985, 22.098], [5.929, 7.232, 17.148], [5.871, 0.073, 21.004], [0.621, 4.206, 20.722], [9.371, 1.436, 22.485], [1.053, 6.945, 13.851], [2.37, 1.441, 22.492], [4.121, 2.737, 22.116], [5.871, 1.438, 22.482], [0.544, 6.62, 18.424], [7.636, 6.679, 18.38], [2.355, 0.315, 18.83], [2.371, 9.133, 22.529], [2.371, 3.885, 22.535], [5.203, 3.014, 17.581], [0.557, 0.12, 16.937], [9.367, 3.881, 22.534], [0.624, 9.46, 20.712], [4.113, 1.488, 20.529], [5.928, 5.586, 18.973], [2.37, 6.69, 22.476], [0.898, 8.114, 17.184], [7.62, 1.483, 20.527], [7.84, 10.408, 16.801], [2.324, 2.85, 18.017], [0.19, 2.672, 16.485], [0.63, 5.156, 16.914], [3.977, 0.971, 14.617], [5.673, 10.388, 14.978], [4.109, 6.736, 20.512], [9.523, 9.174, 17.225], [0.623, 7.983, 22.097], [5.873, 9.129, 22.524], [2.371, 0.079, 21.01], [7.621, 9.456, 20.706], [9.374, 0.185, 18.841], [7.131, 8.284, 14.185], [4.119, 9.46, 20.712], [0.616, 1.574, 18.296], [0.621, 2.736, 22.117], [4.129, 1.628, 18.386], [9.372, 6.686, 22.464], [9.293, 3.976, 17.201], [9.371, 5.317, 20.996], [2.371, 5.323, 21.001], [4.224, 6.484, 18.266], [2.242, 2.572, 15.037], [5.874, 3.883, 22.535], [9.397, 2.71, 18.699], [9.378, 7.959, 18.842], [5.869, 6.689, 22.463], [0.623, 1.488, 20.53], [7.621, 2.734, 22.113], [2.326, 5.79, 18.93], [5.864, 0.58, 18.848], [9.37, 9.126, 22.522], [9.321, 5.4, 18.778], [6.153, 3.743, 16.006], [9.372, 0.073, 21.005], [8.359, 7.577, 16.712], [7.619, 6.729, 20.508], [6.941, 6.717, 15.477], [7.752, 2.606, 16.748], [10.269, 3.619, 14.073], [2.268, 8.949, 13.374], [0.6, 2.742, 15.004], [2.582, 4.87, 14.458], [2.757, 3.455, 13.834], [6.53, 2.82, 13.449], [6.052, 9.411, 13.852], [2.201, 4.118, 16.602], [5.4, 2.481, 14.586], [8.152, 10.557, 14.16], [9.011, 5.957, 14.552], [10.156, 7.071, 14.499], [7.605, 5.143, 16.807], [5.647, 5.375, 14.999], [7.195, 0.133, 15.406], [9.79, 8.58, 14.986], [2.476, 9.755, 15.006]]}, "run_times": ["melt and quench of 2 cells with the learned potential PET-MAD, 64 runs (162 atoms): 3,351 to 7,059 s each on 4 vCPUs (AMD EPYC).", "r²SCAN relaxation, 128 runs (162 atoms): 124 to 1,234 s each on 16 vCPUs (AMD EPYC, Intel Xeon).", "HSE06 single point, 4 runs (162 atoms): 381 to 1,154 s each on 16 vCPUs (AMD EPYC, Intel Xeon)."]}